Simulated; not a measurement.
{"formula": "TiRh2Pt5", "space_group": "Pbam", "property": "relaxed structure and formation energy", "method": {"name": "r²SCAN", "program": "dft", "known_error": "On alloys and other crystals with few anions or none in our tests, it missed measured formation enthalpies by 0.05 eV per atom and volumes by 1.5% on average. Its competing phases and elements may have used any of our builds. Put on one zero, their energies agreed within 0.13 meV per atom in nine of ten, but about one magnetic run in fifty ended in another state."}, "notes": ["A learned potential took the relaxation's first steps, and DFT finished it. No distortion of lower symmetry was looked for, except any that an order of spins or orbitals brings, so the crystal may be unstable against one.", "The values with spin–orbit coupling rest on a further run, with no atom moved. All the others leave it out.", "The hull is built from a list of measured and predicted phases of these elements, in the same method. Most of those were relaxed by a learned potential and then loosely by DFT, which in a few left the potential's cell as it was.", "In our tests the cohesive energies of 22 transition metals missed by 0.4 eV per atom on average, and a compound carries its elements' errors in proportion.", "The states at the Fermi level are averaged over about 0.1 eV.", "A label such as Pt1 counts that element's sites, in the structure's order.", "The formation energy is relative to ω-Ti (lower in r²SCAN than its usual form), fcc Rh and fcc Pt.", "Our list of phases has no other structure of this formula, so none was compared."], "structure": {"cell": {"a": 5.478, "b": 11.169, "c": 3.871}, "sites": [["Ti", "2a", 0, 0, 0], ["Rh", "4h", 0.243, 0.1215, 0.5], ["Pt", "2c", 0, 0.5, 0], ["Pt", "4g", 0.0051, 0.7589, 0], ["Pt", "4h", 0.2477, 0.3786, 0.5]], "relaxed_in": "r²SCAN", "before_relaxation": {"source": "a calculated one from the Alexandria database", "space_group": "Pbam", "cell": {"a": 5.54, "b": 11.282, "c": 3.88}, "sites": [["Ti", "2a", 0, 0, 0], ["Rh", "4h", 0.2433, 0.1222, 0.5], ["Pt", "2c", 0, 0.5, 0], ["Pt", "4g", 0.0058, 0.759, 0], ["Pt", "4h", 0.2478, 0.3789, 0.5]]}}, "values": {"formation_energy_eV_per_atom": -0.472, "energy_above_hull_meV_per_atom": 27, "cohesive_energy_eV_per_atom": 5.97, "band_gap_eV": 0.0, "states_at_fermi_level_per_eV_per_atom": 0.9, "unenhanced_sommerfeld_coefficient_mJ_per_K2_per_mol_of_atoms": 2.13, "density_g_per_cm3": 17.24, "volume_Å3_per_atom": 14.8, "magnetic_order": "none", "formation_energy_with_spin_orbit_eV_per_atom": -0.464, "band_gap_with_spin_orbit_eV": 0.0, "states_at_fermi_level_with_spin_orbit_per_eV_per_atom": 0.91, "dimensions_of_bonding": 3, "is_polar": false, "nearest_neighbours_Å": {"Ti–Pt": 2.69, "Pt–Pt": 2.71, "Rh–Pt": 2.71, "Ti–Rh": 2.71}, "neighbours": {"Ti": "8 Pt (2 at 2.69 and 6 at 2.74 Å) and 4 Rh at 2.71 Å [cuboctahedron]", "Rh": "2 Ti at 2.71 Å and 10 Pt at 2.71 to 2.87 Å [cuboctahedron]", "Pt1": "6 Pt (4 at 2.73 and 2 at 2.89 Å), 2 Ti at 2.74 Å and 4 Rh at 2.75 Å [cuboctahedron]", "Pt2": "1 Ti at 2.69 Å, 7 Pt at 2.71 to 2.89 Å and 4 Rh (2 at 2.72 and 2 at 2.83 Å) [cuboctahedron]", "Pt3": "4 Rh (2 at 2.71, 1 at 2.76 and 1 at 2.87 Å), 6 Pt (2 at 2.71, 2 at 2.73 and 2 at 2.83 Å) and 2 Ti at 2.74 Å [cuboctahedron]"}, "shortest_distances_of_other_pairs_Å": {"Rh–Rh": 3.8, "Ti–Ti": 3.87}, "lowest_mixture_of_other_formulas": [{"formula": "TiPt8", "space_group": "I4/mmm", "share_of_atoms": 0.511, "formation_energy_eV_per_atom": -0.487, "structure_is_from": "the Materials Project"}, {"formula": "Ti2RhPt5", "space_group": "Pbam", "share_of_atoms": 0.273, "formation_energy_eV_per_atom": -0.917, "structure_is_from": "Alexandria"}, {"formula": "Rh", "share_of_atoms": 0.216}], "energy_above_that_mixture_meV_per_atom": 27}, "notes_on_the_results": {"notes": ["No lower state came from starting with parallel or opposed spins."]}, "run_times": {"relaxation_and_ground_state": ["The learned potential PET-MAD, first guess at the structure, which DFT may not use (16 atoms): 10 s on 4 vCPUs (AMD EPYC).", "r²SCAN single point, 3 runs (16 atoms): from 11 s (140 k-points, light settings) to 18 s (40 k-points, spin-polarised) on 4 vCPUs (AMD EPYC), summing to 42 s.", "r²SCAN single point, 18 runs: from 11 s (16 atoms, 140 k-points, spin-polarised, light settings) to 38 s (32 atoms, 80 k-points, spin-polarised, light settings) on 16 vCPUs (Intel Xeon), summing to 5.7 min.", "r²SCAN relaxation (16 atoms, 180 k-points, 6 steps): 18 s on 16 vCPUs (Intel Xeon).", "r²SCAN single point with band energies (16 atoms, 180 k-points, bands at 183 k-points): 37 s on 16 vCPUs (Intel Xeon).", "r²SCAN single point with density of states (16 atoms, 108 k-points, 864-point k-mesh for the density of states): 36 s on 16 vCPUs (Intel Xeon).", "r²SCAN+SOC single point with density of states (16 atoms, 108 k-points, 864-point k-mesh for the density of states): 94 s on 16 vCPUs (Intel Xeon).", "Together these used 2.4 vCPU-hours."]}}